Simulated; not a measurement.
{"step": "SiHOC(CH3)(CHC(CH3)(O))* → acac* + SiH*", "abbreviations": {"acac": "acetylacetonate, C5H7O2"}, "face": "Ir(111)", "about": "Part of a network of reactions for the thermal atomic layer deposition of Ir on itself. The slab was cut from the crystal at rev-vdW-DF2's lattice (a = 3.859 Å), and is 11.1 Å thick, with its lowest 67% of atoms held. In rev-vdW-DF2's tests of this slab with Cl, CO and an adatom, a finer k-mesh than the energies' moved an energy of adsorption by up to 0.02 eV (1.0%), a wider cell (where the site was the same) by 0.05 eV (2.3%), and more held layers by 0.06 eV (2.9%), where the percentages are of those energies' mean size.", "method": "Plane-wave PAW DFT in our DFT code. rev-vdW-DF2 made the structures and vibrations, from starts that learned potentials proposed, and r²SCAN+rVV10, optB88-vdW and RPBE are single points on those structures. optB88-vdW is close kin to rev-vdW-DF2, so their agreement shows little, and RPBE has no dispersion, so it binds large fragments too weakly. A star marks what is adsorbed. Each fragment is alone in its cell on a clean face, where a film that grows is crowded and rough. Energies are electronic, with no zero-point energy unless they say so. The slab is Ir96, with its lowest 64 atoms held, in a cell of 1.03 nm² by 30 Å, with a dipole correction. Its k-mesh is 2×2 shifted for structures and 3×3 shifted for energies, which are extrapolated from a Gaussian smearing of 0.2 eV. Each energy had a search for lower electronic states. rev-vdW-DF2's also tested for a magnet, and the other methods have spin only where it found one. Wavenumbers are with the slab held still, so by the reduced mass the stretch of a bond to one of its atoms is too low, by up to about half where that atom is much the lighter. Reactants and products are each at their lowest found, and apart, from runs that aren't among those timed here. Atoms count as bonded within 1.22 times the sum of their covalent radii plus 0.1 Å, and hollows of different stacking aren't told apart.", "search": "The learned potential PET-MAD began 18 scans and 40 guesses with the bonds half made, and refined the lowest, which it also tried at 24 other places. Another learned potential climbed from 32 copies of the lowest tops. DFT tried 2 of the lowest paths, and a lower one may exist. Moves between sites and conformers are taken to be faster than the step. One calculator jumped between all these structures, which is the likely cause of any warning on its trajectory's energy.", "known_errors": ["Against 15 barriers of small molecules on Ru, Rh, Ir and NiAl, derived from measurements (three are those of functionals that match molecular beams, one of them RPBE), the mean absolute error was 0.41 eV (46% of the mean size) in rev-vdW-DF2, 0.50 (55%) in r²SCAN+rVV10, 0.35 (39%) in optB88-vdW and 0.16 (18%) in RPBE. On average rev-vdW-DF2 put the 7 from the gas 0.56 eV (77%) too low, the 5 splittings on the surface 0.29 eV (31%) too low and the 3 recombinations 0.28 eV (22%) too high. In rev-vdW-DF2, 29 differences between them of over 0.2 eV (0.87 on average) were 58% off, and 86% had the right sign. So rev-vdW-DF2 missed our pass mark (0.2 eV and 25%, with differences under 50% off and 85% right in sign). RPBE met it. Trends between faces are barely tested. No measured case had a halogen, a precursor or a large ligand, or was on Mo or a silicide.", "A random 162 steps were searched again on PET-MAD alone, about three times as hard and from another seed. In rev-vdW-DF2 its top was over 0.1 eV lower (about 14% of a typical barrier) in 24, and that much higher in 11. Only 10 of the lower ones were converged saddles that lead to the products, and those were at most 0.5 eV lower.", "As a test of the program alone, VASP made r²SCAN+rVV10 single points on the same structures for 1099 steps of smaller fragments without spin. Its barriers differed from our DFT code's by a mean 0.004 eV (0.6% of their mean size), and by at most 0.03."], "outcome": "The top is a saddle that was converged on DFT's forces, with a negative curvature along its mode. DFT relaxations from its two sides gave the structures before and after it. Those could stop at 0.05 eV/Å, so either may be a shelf and no true minimum.", "top_above_the_reactants_eV": {"rev-vdW-DF2": 0.63, "r²SCAN+rVV10": 0.68, "optB88-vdW": 0.68, "RPBE": 0.63, "range": "0.05 eV, 8% of their mean size (0.05 eV without RPBE)"}, "reaction_energy_eV": {"rev-vdW-DF2": 0.27, "r²SCAN+rVV10": 0.24, "optB88-vdW": 0.33, "RPBE": 0.17, "range": "0.16 eV, 63% of their mean size (0.09 eV without RPBE)", "signs": "agree"}, "rates": {"about": "By transition-state theory, at kT/h over the highest in free energy of the top and the two sides, with no tunnelling, diffusion or count of equivalent paths. Where two fragments meet, a constant is per site, and is to be multiplied by both coverages. The adsorbate's atoms vibrate harmonically on a rigid slab, with imaginary modes and those under 50 cm⁻¹ raised to that, which understates the entropy of what is loosely bound.", "°C": [200, 300, 400], "forward": {"rev-vdW-DF2_zero_point_change_to_the_top_eV": -0.05, "rev-vdW-DF2_prefactor_over_the_top_at_300_°C_per_s": "3.1e+12", "log10_rate_constant_per_s": {"rev-vdW-DF2": [6.2, 7.3, 8.1], "r²SCAN+rVV10": [5.7, 7.0, 7.8], "optB88-vdW": [5.7, 6.9, 7.8], "RPBE": [6.3, 7.4, 8.2], "range": [0.6, 0.5, 0.4], "range_without_RPBE": [0.5, 0.4, 0.3]}}, "backward": {"rev-vdW-DF2_zero_point_change_to_the_top_eV": -0.01, "rev-vdW-DF2_prefactor_over_the_top_at_300_°C_per_s": "3.2e+12", "log10_rate_constant_per_s": {"rev-vdW-DF2": [8.8, 9.4, 9.9], "r²SCAN+rVV10": [7.9, 8.7, 9.3], "optB88-vdW": [8.9, 9.5, 10.0], "RPBE": [7.8, 8.6, 9.2], "range": [1.1, 0.9, 0.8], "range_without_RPBE": [1.0, 0.8, 0.7]}}}, "in_rev-vdW-DF2": {"apart": {"SiHOC(CH3)(CHC(CH3)(O))*": "O to 1 Ir; C to 1 Ir (×2); Si to 3 Ir", "acac*": "O to 1 Ir (×2); C to 1 Ir (×2)", "SiH*": "Si to 3 Ir"}, "along_the_path": {"before": {"eV_against_the_top_on_the_structures_mesh": -0.54, "parting_O14–Si15_Å": 1.77, "bonded": "O to 1 Ir (×2); C to 1 Ir (×2); Si to 3 Ir"}, "top": {"eV_against_the_top_on_the_structures_mesh": 0.0, "parting_O14–Si15_Å": 2.42, "bonded": "O to 1 Ir (×2); C to 1 Ir (×2); Si to 3 Ir"}, "after": {"eV_against_the_top_on_the_structures_mesh": -0.19, "parting_O14–Si15_Å": 3.09, "bonded": "O to 1 Ir (×2); C to 1 Ir (×2); Si to 3 Ir"}}, "at_the_top": {"bonds_to_the_slab_Å": {"O6–Ir(s)": [2.12], "C7–Ir(s)": [2.14], "C9–Ir(s)": [2.17], "O14–Ir(s)": [2.09], "Si15–Ir(s)": [2.28, 2.29, 2.71]}, "own_bonds_Å": {"C1–C5": 1.5, "C5–O6": 1.26, "C5–C7": 1.47, "C7–C9": 1.56, "C9–C10": 1.52, "C9–O14": 1.41, "Si15–H16": 1.5}, "bader_charge_e": 0.52, "bader_charges_e": {"C1": 0.01, "C5": 0.81, "O6": -1.06, "C7": -0.11, "C9": 0.42, "C10": 0.02, "O14": -0.98, "Si15": 1.82}, "work_function_eV": {"clean": 5.75, "with_it": 4.43}, "d_band_centre_of_the_bonded_atoms_when_clean_eV": -2.13, "largest_move_of_a_slab_atom_Å": 0.12, "wavenumbers_cm-1": "186i 64 118 129 145 159 219 229 252 270 286 293 353 399 410 465 497 525 544 572 597 645 758 836 910 958 979 993 1033 1072 1093 1168 1290 1334 1338 1399 1412 1414 1428 1501 2116 2900 2939 2963 2993 2994 3028 3057", "structure_Å": "C1 0.00 0.00 4.01; H2 0.28 1.06 3.89; H3 -0.78 -0.04 4.79; H4 0.88 -0.58 4.32; C5 -0.53 -0.49 2.70; O6 0.07 -1.47 2.17; C7 -1.72 0.15 2.13; H8 -1.99 1.05 2.69; C9 -2.97 -0.77 2.06; C10 -3.12 -1.81 3.16; H11 -3.21 -1.30 4.13; H12 -2.25 -2.49 3.19; H13 -4.02 -2.42 2.99; O14 -4.08 0.10 2.04; Si15 -6.35 -0.69 1.78; H16 -6.50 -0.79 3.26; Ir(s) 0.00 -1.71 0.07; Ir(s) -1.37 0.68 0.08; Ir(s) -2.76 -1.69 0.10; Ir(s) -4.13 0.69 0.03; Ir(s) -8.19 -1.70 0.07; Ir(s) -5.45 -1.79 -0.01; Ir(s) -6.87 0.75 0.07"}}, "run_times": ["a search for a fragment's poses with the learned potential PET-MAD (112 atoms): 714 s on 16 vCPUs (AMD EPYC).", "a search for a step's saddles with the learned potential PET-MAD (112 atoms): 726 s on 16 vCPUs (AMD EPYC).", "rev-vdW-DF2 search for a saddle and its ends in our DFT code, with the learned potential PET-MAD choosing the steps (112 atoms): 847 s on 16 vCPUs (AMD EPYC).", "rev-vdW-DF2 relaxation of a slab in our DFT code (96 atoms): 58 s on 16 vCPUs (AMD EPYC).", "rev-vdW-DF2 single point on a slab in our DFT code, with a search for lower electronic states, 3 runs (96 to 112 atoms): 37 to 625 s each on 16 vCPUs (AMD EPYC).", "r²SCAN+rVV10 single point on a slab in our DFT code, with a search for lower electronic states, 2 runs (96 to 112 atoms): 276 to 288 s each on 16 vCPUs (AMD EPYC).", "optB88-vdW single point on a slab in our DFT code, with a search for lower electronic states, 2 runs (96 to 112 atoms): 70 to 85 s each on 16 vCPUs (AMD EPYC).", "RPBE single point on a slab in our DFT code, with a search for lower electronic states, 2 runs (96 to 112 atoms): 52 to 76 s each on 16 vCPUs (AMD EPYC).", "searches for saddles and their ends with a learned potential, and not DFT (112 atoms): 28 s on one shared H100.", "rev-vdW-DF2 force constants of an adsorbate by finite differences in our DFT code, 3 runs (112 atoms): 721 to 981 s each on 16 vCPUs (AMD EPYC)."]}